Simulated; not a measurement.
{"formula": "In2Se3", "space_group": "Cc", "property": "point defect", "of": {"defect": "Se on In's site", "site": ["In", "4a", 0.0281, 0.2558, 0.5036]}, "method": {"name": "r²SCAN+rVV10 supercell at one k-point, searched from several starting structures in PBEsol, corrected for its size, and set against HSE06's band edges", "program": "VASP 6.6.1, with our DFT code for the band edges and the permittivity, and pydefect 0.10.1 for the correction", "known_error": "This sort of defect wasn't checked systematically, but donors' levels deeper than 0.1 eV were 0.4 eV from measured ones on average, and anion vacancies' 0.6 eV, and localised holes were up to 0.8 eV too deep; formation energies were 0.5 eV off for Schottky and Frenkel pairs, nearly all in halides, and a like calculation of neutral oxygen vacancies was 0.8 eV off."}, "notes": ["Charges from +3 to −1 were calculated, in a supercell of 50 atoms whose images lie 11.6 Å apart. There, at one mean-value k-point, away from Γ, VASP relaxed 20 defect structures with PBEsol, and then, with r²SCAN+rVV10, the best at each charge that the defect held. A relaxation stops, often at its first step in the second functional, once it is predicted to gain under 4 meV more in the first or 8 meV in the second, and that gain is counted. One that runs out of steps may have up to 50 meV left. The size correction (after Kumagai and Oba) uses a static permittivity of 9.7 to 13.5 by axis. Of two sites it is on the one that is lowest at a charge of +3, by 0.71 eV in PBEsol. Its other charges were started only there, and on another site its levels may differ."], "caution": "Some of these results are doubtful; see the notes after them.", "values": {"host_band_gap_eV": 1.48, "stable_charges": [3, 1, 0, -1], "further_charges_may_be_stable": true, "transition_levels": [{"charges": "+3/+1", "above_valence_band_eV": 0.08, "below_conduction_band_eV": 1.4}, {"charges": "+1/0", "above_valence_band_eV": null, "below_conduction_band_eV": null}, {"charges": "0/-1", "above_valence_band_eV": 0.67, "below_conduction_band_eV": 0.81, "kind": "hole localised at the defect"}], "formation_energy_with_fermi_level_at_valence_band_top_eV": {"+3": 0.78, "+2": 0.93, "+1": 0.94, "0": 1.2, "-1": 1.88}, "formation_energy_with_fermi_level_in_mid_gap_eV": 1.14, "growth_for_these_energies": {"favours_the_defect": "most", "chemical_potentials_from_elements_at_0_K_eV": {"Se": 0.0, "In": -1.66}, "in_equilibrium_with": ["elemental Se"]}, "opposite_growth": {"chemical_potentials_from_elements_at_0_K_eV": {"Se": -0.71, "In": -0.6}, "in_equilibrium_with": ["solid InSe from the Materials Project"], "adds_to_formation_energy_eV": 1.77}, "unpaired_electrons": {"+3": 0, "+1": 0, "0": 1, "-1": 0}, "capture_of_a_carrier": {"charge_before": 0, "captures": "electron", "zero_phonon_line_eV": 0.81, "relaxation_energy_eV": 0.5, "mean_phonon_energy_meV": 19, "huang_rhys_factor": 26.6, "classical_barrier_to_nonradiative_capture_eV": 0.05, "emission_peak_if_radiative_eV": null, "emission_width_at_300_K_eV": null}}, "structure": {"cell": {"a": 7.093, "b": 12.275, "c": 7.077, "beta": 109.23}, "sites": [["In", "4a", 0, 0.0847, 0], ["In", "4a", 0.0281, 0.2558, 0.5036], ["Se", "4a", 0.1249, 0.4243, 0.3517], ["Se", "4a", 0.138, 0.2669, 0.8956], ["Se", "4a", 0.1781, 0.0801, 0.3912]], "relaxed_in": "r²SCAN+rVV10", "starting_structure": "a calculated one from the Alexandria database"}, "ground_state": {"method": "r²SCAN+rVV10", "program": "our DFT code", "energy_above_hull_meV_per_atom": 9, "magnetic_order": "none"}, "repeats": [{"of": "the study of a defect", "report": ["Where the record gives no value, any figure that this repeat has for it isn't a value either.", "With r²SCAN+rVV10, our DFT code recomputed the charge states that are stable or nearly so, on VASP's structures, with its own PAW files and elemental energies. The conditions of growth, the permittivity and HSE06's shift of the band edges weren't recomputed. Our DFT code's orbitals weren't examined, so VASP's runs decide which states count, and which of them move with a band edge. VASP's values are in brackets. Counting from the valence-band top, it has (+3/+1) at 0.08 eV (0.08 eV); (+1/0) at 0.27 eV (unsettled at 0.27 eV); (0/−1) at 0.67 eV (0.67 eV). The defect's formation energy in mid-gap is 1.17 eV (1.14 eV), and its emission peaks at 0.30 eV (0.31 eV). The band is 0.39 eV wide (0.39 eV) at 300 K, but that keeps the phonons' energy from VASP's forces. The light is that of the transition that was picked from VASP's levels, and its relaxation is 0.51 eV (0.50 eV).", "The repeat doesn't remove any doubt that the notes give."], "run_times": {"this_calculation": ["Our DFT code, r²SCAN+rVV10 single point, 7 runs (50 atoms, 1 k-point): from 42 s to 72 s (spin-polarised, charged cell) on 4 vCPUs (Intel Xeon), summing to 7.1 min.", "pydefect, finite-size charge corrections, 5 runs: 2 s each on 4 vCPUs (Intel Xeon), summing to 10 s.", "Our DFT code, r²SCAN+rVV10 single point with band energies, 3 runs (10 atoms, 4×4×4 k-mesh): from 29 s (bands at 15 k-points) to 40 s (bands at 26 k-points) on 4 vCPUs (Intel Xeon), summing to 98 s.", "Together these used 36 vCPU-minutes."]}}], "notes_on_the_results": {"notes": ["Aligned by the mean electrostatic potential, HSE06's valence-band top lies 0.29 eV below r²SCAN+rVV10's, and its conduction-band bottom 0.19 eV above r²SCAN+rVV10's, whose gap is 1.00 eV with the supercell's settings. Unless it is said below, a deep level stays put while those edges move, so its depth changes by that edge's shift.", "The level (+3/+1) takes more than one electron at once, but there the charge +2 lies 0.07 eV higher, so near that a negative U isn't shown. The level (+1/0) isn't settled, since if the localised hole comes out too deep, it comes out too near the valence band. The crossing (+1/−1) doesn't depend on that, and lies 0.47 eV above the valence-band top. At the level (0/−1) the hole is localised on a pair of Se that were 3.57 Å apart. Its energy is taken from the orbital that it empties, in the distorted cell with that orbital filled, since r²SCAN would spread it out, and moves with the valence-band top from r²SCAN to HSE06.", "At a charge of +3, it has 2 Se at 2.39 Å, where In had 4 Se at 2.53 to 2.64 Å (of which 2 Se are now 3.23 to 3.37 Å away), and 3 Se atoms have moved 0.7 to 0.9 Å off their sites, and two Se have formed a bond of 2.41 Å. At a charge of +1, it has 4 Se at 2.36 to 2.85 Å, where In had 4 Se at 2.53 to 2.64 Å, and lies 0.3 Å off the site. At a charge of −1, it has 2 Se at 2.35 to 2.57 Å, where In had 4 Se at 2.53 to 2.64 Å (of which 2 Se are now 2.87 to 3.57 Å away), and lies 0.9 Å off the site. At a charge of 0 the defect has the localised hole. It is shared by two Se, which close from 3.57 to 3.13 Å and hold 40% and 35% of its orbital.", "At a charge of 0 the defect can capture an electron from the conduction-band bottom, which frees 0.81 eV. The atoms then move, by 7.0 amu^½ Å in mass-weighted distance, and give 0.50 eV to phonons, so the emission peaks at 0.31 eV. Of that relaxation, 0.09 eV is the correction for the cell's size, mostly for the ions' polarisation beyond it. The motion and its forces are only those within the cell. By the forces that set off that motion, the phonons' mean energy is 19 meV, and so the Huang–Rhys factor is 27. That makes the band 0.23 eV wide at half its height in the cold, and 0.39 eV at 300 K. The two states' parabolas cross 0.05 eV up, which is the classical barrier to capture without light. Any error in HSE06's gap passes into these energies. Stiff modes rule the phonons' mean energy, so the Huang–Rhys factor is a lower bound. By these energies so much of what the capture frees goes to phonons that it would hardly give light, so its peak and width are only for information. In our tests in GaN, this method's emission peaks were 0.15 to 0.9 eV too low.", "That near the valence-band top, and at so high a charge, (+3/+1) may not lie in the gap at all, given the error of the correction for the cell's size.", "These numbers aren't settled, and are only for information. Counted from the valence-band top, the runs put the level (+1/0) at 0.27 eV.", "The level (+3/+1) lies inside r²SCAN's own valence band, and would leave the gap if it moved with that edge to HSE06's. The charge 0 is stable by only 0.20 eV, which is within this method's error, so it may not be stable at all. Only the nearest neighbours are listed, so longer bonds may be left out.", "The remaining notes are on the crystal's structure and ground state.", "The crystal lies 9 meV per atom above another structure of this formula, one built by analogy with a form of In₂S₃, in space group I4_1/amd.", "At its size, the gap in r²SCAN+rVV10 is typically 20 to 40% too narrow, by our tests, and can be under half the real one."]}, "run_times": {"this_property": ["Our DFT code, r²SCAN single point, 2 runs (10 atoms): 14 s (36 k-points) and 36 s (135 k-points) on 4 vCPUs (AMD EPYC).", "Our DFT code, r²SCAN single point with band energies, 2 runs (10 atoms, 36 k-points): 15 s (bands at 5 k-points) and 38 s (bands at 64 k-points) on 4 vCPUs (AMD EPYC).", "Our DFT code, HSE06 single point (10 atoms, 4×4×4 k-mesh): 2.8 min on 16 vCPUs (AMD EPYC).", "Our DFT code, r²SCAN single point with band energies (10 atoms, 4×4×4 k-mesh, bands at 4 k-points): 24 s on 4 vCPUs (AMD EPYC).", "Our DFT code, r²SCAN DFPT Γ-point phonons, permittivity and Born charges with their ground state (10 atoms, 100 k-points, further k-points of its own for the field's response): 2.2 min on 16 vCPUs (AMD EPYC).", "pydefect, finite-size charge corrections, 24 runs: 1 to 3 s each on 4 vCPUs, summing to 50 s.", "Its runs, timed or not, include those on the perfect crystal, and any on an element, but not those behind its hull of competing phases."]}}